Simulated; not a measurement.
{"formula": "BaVSi2O7", "space_group": "Cmcm", "property": "lattice thermal conductivity", "of": {"temperature_K": 600}, "method": {"name": "the phonons' Boltzmann equation with three-phonon, four-phonon and isotope scattering but none by spins, and wave-like tunnelling between branches, on forces from r²SCAN+U", "program": "The DFT code, phono3py 4.13 and FourPhonon 1.3, with our own scripts for the force constants", "known_error": "In our test of r²SCAN near 300 K on 44 crystals that are bonded in three dimensions, it lay typically 13% above single crystals' measured values and 50% above polycrystals', and one in ten was off by a factor of 2. None of those was a metal or a magnet, or held hydrogen."}, "notes": ["The crystal is taken as perfectly ordered, and any mixing of its elements on one kind of site, as in a solid solution, would usually lower the conductivity, and greatly if their masses differ widely.", "The conductivity is a mean over directions, for the perfect lattice as it is at 0 K, whether or not that survives to this temperature.", "The force constants were fitted to the forces in 32 randomly displaced supercells, with Born charges found by perturbation theory with PBEsol+U, on the crystal as relaxed in that, with a U of 2.4 eV on V.", "The strongest bonds set the cubic forces' share, which says little of a loosely held atom.", "The carriers' medians are weighted by the heat that each mode carries, and that of the free path needn't be the product of the other two. These medians follow whichever modes still carry the heat, so more scattering can raise them.", "The carriers' speed along a direction is only its part that way, and the figures that name no direction are of the mean.", "Branches are counted from the lowest at each wavevector.", "The phonons' mesh has 378 wavevectors, and a listed mode's share of the heat is that of all its equivalent wavevectors together. The modes nearest Γ also stand for the longer waves that the mesh misses, so their shares, and those of the lowest frequencies, depend on the mesh. The four-phonon rates are sampled at random, so the lifetime and share of a mode that is scattered mostly that way can be far off.", "Tunnelling between branches is in the conductivity, and is left out of the shares of the heat and of the medians.", "The grains' walls are taken to scatter every phonon. The values by axis within one grain have the bulk crystal's tunnelling.", "An element's sites are numbered in the order in which the structure lists them.", "The heat capacity and the diffusivity too are the vibrations' alone.", "Wavevectors q are in the reciprocal axes of the conventional cell. After ≡ comes the shortest equivalent one.", "The remaining notes are on the crystal's structure and ground state.", "The crystal's relaxation began in space group Ama2 with 22 atoms in the primitive cell, and ended within 0.03 Å of the higher symmetry of space group Cmcm.", "r²SCAN+U can choose the wrong magnetic order, or give one to a crystal that really has none.", "A U can give moments to a compound with one d electron that really has none, as it does the metal SrVO₃, and VO₂, whose ions really pair."], "structure": {"cell": {"a": 5.357, "b": 15.298, "c": 7.099}, "sites": [["Ba", "4c", 0, 0.2933, 0.25], ["V", "4c", 0, 0.6047, 0.25], ["Si", "8f", 0, 0.1038, 0.5237], ["O", "4a", 0, 0, 0], ["O", "4c", 0, 0.5003, 0.25], ["O", "4c", 0, 0.869, 0.25], ["O", "16h", 0.2498, 0.1472, 0.0624]], "relaxed_in": "r²SCAN+U (U = 1 eV on V)", "starting_structure": "a calculated one from the Materials Project"}, "values": {"conductivity_W_per_m_K": 3.4, "conductivity_by_axis_W_per_m_K": {"a": 4.0, "b": 1.9, "c": 4.2}, "isotopically_pure_conductivity_W_per_m_K": 3.4, "conductivity_in_100_nm_grains_W_per_m_K": 2.8, "conductivity_by_axis_within_one_100_nm_grain_W_per_m_K": {"a": 3.3, "b": 1.5, "c": 3.5}, "frequency_below_which_heat_is_carried_in_100_nm_grains_cm-1": {"50%": 86, "90%": 461}, "percent_of_heat_by_the_lowest_three_branches_in_100_nm_grains": 49, "lattice_thermal_diffusivity_mm2_per_s": 1.2, "isochoric_heat_capacity_MJ_per_m3_K": 2.74, "heat_carriers": {"median_free_path_nm": 14, "median_speed_km_per_s": 3.2, "median_lifetime_ps": 4.9, "percent_of_heat_capacity_that_carries_half_the_heat": 0.88}, "heat_carriers_along_the_best_direction": {"median_speed_km_per_s": 2.7, "median_lifetime_ps": 3.5, "percent_of_heat_capacity_that_carries_half_the_heat": 0.91}, "heat_carriers_along_the_worst_direction": {"median_speed_km_per_s": 2.7, "median_lifetime_ps": 6.8, "percent_of_heat_capacity_that_carries_half_the_heat": 0.17}, "frequency_below_which_heat_is_carried_cm-1": {"50%": 68, "90%": 418}, "percent_of_heat_by_frequency_cm-1": {"0 to 100": 63, "100 to 200": 9, "200 to 300": 9, "300 to 400": 9, "400 to 500": 5, "500 to 600": 2, "over 600": 4}, "percent_of_heat_by_branch": {"1": 17, "2": 22, "3": 20, "4": 2, "5": 2, "6": 1, "7 to 66": 36}, "modes_that_carry_the_most_heat": [{"branch": 3, "at": "q = (0, 0, 1/7)", "equivalent_wavevectors": 2, "frequency_cm-1": 52, "speed_km_per_s": 7.1, "lifetime_ps": 16, "percent_of_heat": 3.8}, {"branch": 3, "at": "q = (1/9, 0, 0)", "equivalent_wavevectors": 2, "frequency_cm-1": 50, "speed_km_per_s": 6.6, "lifetime_ps": 16, "percent_of_heat": 3.5}, {"branch": 2, "at": "q = (1/9, 0, 1/7)", "equivalent_wavevectors": 4, "frequency_cm-1": 43, "speed_km_per_s": 4.1, "lifetime_ps": 22, "percent_of_heat": 3.0}, {"branch": 2, "at": "q = (1/9, 1/3, 1/7)", "equivalent_wavevectors": 8, "frequency_cm-1": 47, "speed_km_per_s": 3.7, "lifetime_ps": 12, "percent_of_heat": 2.4}, {"branch": 3, "at": "q = (1/9, 0, 1/7)", "equivalent_wavevectors": 4, "frequency_cm-1": 68, "speed_km_per_s": 5.9, "lifetime_ps": 7.8, "percent_of_heat": 2.2}, {"branch": 2, "at": "q = (0, 0, 1/7)", "equivalent_wavevectors": 2, "frequency_cm-1": 29, "speed_km_per_s": 4.1, "lifetime_ps": 28, "percent_of_heat": 2.2}, {"branch": 3, "at": "q = (1/9, 1/3, 1/7)", "equivalent_wavevectors": 8, "frequency_cm-1": 74, "speed_km_per_s": 5.4, "lifetime_ps": 5.0, "percent_of_heat": 2.2}, {"branch": 3, "at": "q = (1/9, 1/3, 0)", "equivalent_wavevectors": 4, "frequency_cm-1": 59, "speed_km_per_s": 5.8, "lifetime_ps": 6.8, "percent_of_heat": 2.0}], "heat_capacity_weighted_anharmonic_linewidth_percent_of_frequency": 3.6, "cubic_forces_at_classical_thermal_displacements_percent_of_harmonic": 20, "four_phonon_percent_of_heat_carrying_phonons_scattering": 18, "tunnelling_percent_of_conductivity": 17}, "ground_state": {"method": "r²SCAN+U", "program": "dft", "energy_above_hull_meV_per_atom": 0, "magnetic_order": "antiferromagnetic"}, "notes_on_the_results": {"notes": ["The forces are those of the antiferromagnetic state that was calculated, at 0 K. Its spins or orbitals then have less symmetry than the crystal, so the fit averages the force constants over their domains, and misses the harmonic forces by 0.4%. Heat that the spins carry is left out, and so is their scattering of phonons. That scattering would lower the lattice's part, above all where the spins are disordered. In our test at 300 K, MnF₂, MnO and MnTe, and NiO and Fe₂O₃ with a U, came out at 0.7 to 1.4 times their measured conductivities, but Cr₂O₃ at 3.4 times.", "The conductivity would be 22% higher without four-phonon scattering, and unchanged in the relaxation-time approximation.", "Our own correction for the longest sound waves, which phono3py's mesh samples poorly, gives 12% of the conductivity.", "Tunnelling isn't calculated again for the mean values without four-phonon scattering, with one isotope of each element and in grains, but is held at 0.58 W/(m K).", "By the fitted force constants, the lowest optical mode at Γ is 81 cm⁻¹, moving the atoms mostly along a, with 46% of its kinetic energy on Ba, 28% on O (19% on O4), 14% on V and 13% on Si; and the lowest mode of the waves that double the cell, at the zone-boundary point q = (1, 0, 0) ≡ (0, 1, 0), is 55 cm⁻¹, moving the atoms mostly along a, with 37% of its kinetic energy on O (20% on O4), 28% on Ba, 20% on Si and 15% on V.", "A separate calculation of its harmonic spectrum, by frozen waves, found no imaginary mode at its own wavevectors."]}, "run_times": {"this_property": ["Drawing of randomly displaced supercells: 4 s on 4 vCPUs (AMD EPYC).", "r²SCAN+U single point, 36 runs (spin-polarised): from 30 s (132 atoms, 2 k-points) to 6.1 min (220 atoms, 6 k-points) on 16 vCPUs (AMD EPYC), summing to 57 min.", "PBEsol+U single point, 3 runs (44 atoms, spin-polarised): from 16 s (18 k-points) to 29 s (72 k-points) on 16 vCPUs (AMD EPYC), summing to 62 s.", "PBEsol+U search for the lowest filling of the orbitals (44 atoms, 6 k-points, spin-polarised, light settings): 18 s on 4 vCPUs (AMD EPYC).", "PBEsol+U relaxation (44 atoms, 18 k-points, spin-polarised, 6 steps): 33 s on 16 vCPUs (AMD EPYC).", "PBEsol+U single point with band energies, 2 runs (44 atoms, 72 k-points, spin-polarised): 56 s (bands at 49 k-points) and 75 s (bands at 56 k-points) on 16 vCPUs (AMD EPYC).", "PBEsol+U DFPT permittivity and Born charges with their ground state (44 atoms, 24 k-points, 32-point k-mesh for the field's response in a reduced basis, spin-polarised): 10 min on 16 vCPUs (AMD EPYC).", "phono3py and FourPhonon, phonon Boltzmann transport with three-phonon scattering and randomly sampled four-phonon processes, after a fit of force constants to given forces (22 atoms, 378 three-phonon q-points): 4.8 min on 16 vCPUs (AMD EPYC).", "Together these used 20 vCPU-hours."]}}